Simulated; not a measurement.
{"formula": "LiMg4Ru2H13", "space_group": "P6_3/mmc", "property": "spin–orbit splittings at the band edges", "method": {"name": "r²SCAN with spin–orbit coupling", "program": "dft", "known_error": "In our tests on 11 semiconductors with no atom heavier than tellurium, r²SCAN's split-off energies were typically 5% under the measured ones (in Carrier and Wei, arXiv:cond-mat/0403409), while its gaps are usually too narrow, and its spin splittings have had only one test against measurement (Sakano et al., arXiv:1205.3005)."}, "notes": ["The bands, and so the gap, were made self-consistent with spin–orbit coupling, with no atom moved.", "The crystal has an inversion, which with time reversal keeps every level twofold, so no band's spins are split.", "The remaining notes are on the crystal's structure and ground state.", "The gap in r²SCAN is typically 20 to 30% too narrow, by our tests."], "structure": {"cell": {"a": 4.673, "c": 18.259}, "sites": [["Li", "2c", "1/3", "2/3", 0.25], ["Mg", "4e", 0, 0, 0.149], ["Mg", "4f", "1/3", "2/3", 0.5526], ["Ru", "4f", "1/3", "2/3", 0.1044], ["H", "2b", 0, 0, 0.25], ["H", "12k", 0.1653, 0.3306, 0.0515], ["H", "12k", 0.5007, 1.0014, 0.6596]], "relaxed_in": "r²SCAN", "starting_structure": "a calculated one from the Materials Cloud three-dimensional crystals database, as copied in the data set Massive Atomic Diversity"}, "values": {"r²SCAN_gap_without_the_coupling_eV": 3.51, "r²SCAN_gap_with_the_coupling_eV": 3.48, "valence_top_at": "M", "conduction_bottom_at": "M", "valence_spin_splitting_meV": 0, "valence_spin_splitting_coefficient_α_eV_Å": 0, "conduction_spin_splitting_meV": 0, "conduction_spin_splitting_coefficient_α_eV_Å": 0}, "ground_state": {"method": "r²SCAN", "program": "dft", "energy_above_hull_meV_per_atom": 0, "magnetic_order": "none"}, "notes_on_the_results": {"notes": ["Without the coupling, the valence edge at M has three levels within 86 meV. With it, the second pair of levels there lies 37 meV lower than the first, and the third 152 meV lower. The closest fit to one threefold level has a split-off energy of 119 meV. That doesn't count as a value, since without the coupling another level lies only 9.7 meV beyond them, and may be among those pairs.", "Without the coupling, the conduction edge isn't a threefold level that lies clear of the other bands, so it gets no split-off energy."]}, "run_times": {"this_property": ["r²SCAN+SOC single point with band energies (40 atoms, 50 k-points, with a search for the band edges over many further k-points): 17 s on 16 vCPUs (AMD EPYC)."]}}